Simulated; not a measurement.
{"formula": "C9H11ClN6O2", "space_group": "P2_1", "property": "Bader charges", "method": {"name": "r²SCAN+rVV10, with Bader's analysis of the density", "program": "our DFT code", "known_error": "In our tests on over 100 crystals, our DFT code's and VASP's mean charges of an element differed by 0.01 e in the median, and by about 0.3 e at most, in perchlorates, where our DFT code's match a calculation with all the electrons."}, "notes": ["Sites are numbered by element in the order of the structure's list, and are given only where an element's atoms differ by 0.05 e or more.", "A Bader charge is not an oxidation state: in a salt it's usually smaller, and in an alloy it also counts how the atoms share the space.", "Our own script averages the atoms' charges, and gives any maximum of the density on a bond between two like atoms of a non-metal or metalloid to those atoms.", "The remaining notes are on the crystal's structure and ground state.", "In a crystal of molecules, the gap in r²SCAN+rVV10 was typically 35 to 45% narrower than by G₀W₀ in our tests."], "caution": "The crystal's structure or ground state is in some doubt; see the notes after the results.", "structure": {"cell": {"a": 8.641, "b": 7.117, "c": 9.77, "beta": 111.86}, "sites": [["C", "2a", 0.0711, 0.0172, 0.144], ["C", "2a", 0.1008, 0.7299, 0.2979], ["C", "2a", 0.1748, 0.4271, 0.4226], ["C", "2a", 0.1961, 0.915, 0.0035], ["C", "2a", 0.2051, 0.771, 0.1017], ["C", "2a", 0.2411, 0.9019, 0.8717], ["C", "2a", 0.2746, 0.5, 0.575], ["C", "2a", 0.3391, 0.0331, 0.6952], ["C", "2a", 0.3606, 0.2231, 0.9192], ["H", "2a", -0.0046, 0.099, 0.1891], ["H", "2a", 0.0465, 0.4045, 0.4143], ["H", "2a", 0.2249, 0.2954, 0.4001], ["H", "2a", 0.2202, 1.0286, 0.6011], ["H", "2a", 0.2611, 0.4061, 0.6573], ["H", "2a", 0.2373, 0.6396, 0.595], ["H", "2a", 0.2614, 0.3283, 0.8854], ["H", "2a", 0.4119, 0.1524, 0.6842], ["H", "2a", 0.3935, 0.1945, 0.0361], ["H", "2a", 0.4085, 0.9051, 0.6954], ["H", "2a", 0.4696, 0.2798, 0.9032], ["O", "2a", 0.0238, 0.7806, 0.3728], ["O", "2a", 0.207, 0.7554, 0.7974], ["N", "2a", 0.1139, 0.0645, 0.0324], ["N", "2a", 0.1257, 0.8408, 0.1912], ["N", "2a", 0.1756, 0.557, 0.3073], ["N", "2a", 0.2582, 0.4911, 0.2198], ["N", "2a", 0.2705, 0.5961, 0.1199], ["N", "2a", 0.3117, 0.0504, 0.8332], ["Cl", "2a", 0.4945, 0.513, 0.6075]], "relaxed_in": "r²SCAN+rVV10", "starting_structure": "a measured one from the Crystallography Open Database"}, "values": {"mean_charges_e": {"C": 0.79, "H": 0.09, "O": -1.22, "N": -0.88, "Cl": -0.33}, "charges_of_unlike_sites_e": {"C1": 1.04, "C2": 1.99, "C3": 0.36, "C4": 0.51, "C5": 0.9, "C6": 1.53, "C7": 0.1, "C8": 0.33, "C9": 0.34, "H1": 0.21, "H2": 0.11, "H3": 0.08, "H4": 0.04, "H5": 0.1, "H6": 0.14, "H7": 0.05, "H8": 0.04, "H9": 0.07, "H10": 0.07, "H11": 0.04, "N1": -1.21, "N2": -1.37, "N3": -0.85, "N4": -0.01, "N5": -0.57, "N6": -1.27}, "mean_basin_volumes_Å3": {"C": 7.5, "H": 6.0, "O": 17.9, "N": 12.4, "Cl": 32.4}}, "ground_state": {"method": "r²SCAN+rVV10", "program": "our DFT code", "energy_above_hull_meV_per_atom": 302, "magnetic_order": "none"}, "notes_on_the_results": {"notes": ["The remaining notes are on the crystal's structure and ground state.", "The crystal's relaxation moved far from the starting structure.", "Its volume ends 9% smaller than in the measured structure from which it began. The calculation leaves out thermal and zero-point expansion."]}, "run_times": {"this_property": ["Our DFT code, r²SCAN+rVV10 single point with Bader charges (58 atoms, 72 k-points): 36 s on 16 vCPUs (AMD EPYC)."]}}